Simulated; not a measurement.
{"formula": "RhSbAs", "space_group": "P2_1/c", "property": "point defect", "of": {"defect": "C on As's site"}, "method": {"name": "r²SCAN supercell at one k-point, searched from several starting structures in PBEsol, corrected for its size, and set against HSE06's band edges", "program": "VASP 6.6.1, with our DFT code for the band edges and the permittivity, and pydefect 0.10.1 for the correction", "known_error": "Twenty-four acceptors' levels were 0.26 eV from measured ones on average, and mostly too deep; formation energies were 0.5 eV off for Schottky and Frenkel pairs, nearly all in halides, and a like calculation of neutral oxygen vacancies was 0.8 eV off."}, "notes": ["Charges from +1 to −1 were calculated, in a supercell of 72 atoms whose images lie 11.7 Å apart. There, at one mean-value k-point, away from Γ, VASP relaxed nine defect structures with PBEsol, and then, with r²SCAN, the best at each charge that the defect held. A relaxation stops, often at its first step in the second functional, once it is predicted to gain under 4 meV more in the first or 8 meV in the second, and that gain is counted. One that runs out of steps may have up to 50 meV left. The size correction (after Kumagai and Oba) uses a static permittivity of 29 to 31 by axis, from our DFT code's perturbation theory with r²SCAN. That functional gives this crystal a direct gap of only 0.50 eV, so the permittivity is a rough one, from a coarse k-mesh that avoids the points of high symmetry.", "Only the nearest neighbours are listed, so longer bonds may be left out."], "caution": "The crystal's structure or ground state is in some doubt; see the notes after the results.", "structure": {"cell": {"a": 6.384, "b": 6.352, "c": 6.433, "beta": 114.83}, "sites": [["Rh", "4e", 0.2152, 0.008, 0.2062], ["Sb", "4e", 0.3445, 0.6285, 0.134], ["As", "4e", 0.1524, 0.1368, 0.8252]], "relaxed_in": "r²SCAN", "starting_structure": "a calculated one from the Materials Project"}, "values": {"host_band_gap_eV": 0.59, "stable_charges": [1, -1], "transition_levels": [{"charges": "+1/-1", "above_valence_band_eV": 0.2, "below_conduction_band_eV": 0.39}], "formation_energy_with_fermi_level_at_valence_band_top_eV": {"+1": 3.6, "0": 3.98, "-1": 4.0}, "formation_energy_with_fermi_level_in_mid_gap_eV": 3.71, "growth_for_these_energies": {"favours_the_defect": "most", "chemical_potentials_from_elements_at_0_K_eV": {"C": 0.0, "As": -0.63}, "in_equilibrium_with": ["elemental C", "solid RhSb from the Materials Project"]}}, "ground_state": {"method": "r²SCAN", "program": "our DFT code", "energy_above_hull_meV_per_atom": 0, "magnetic_order": "none"}, "notes_on_the_results": {"notes": ["Aligned by the mean electrostatic potential, HSE06's valence-band top lies 0.17 eV below r²SCAN's, and its conduction-band bottom level with r²SCAN's, whose gap is 0.42 eV with the supercell's settings. These values leave out spin–orbit coupling, which narrows the ground state's gap by 0.03 eV. Unless it is said below, a deep level stays put while those edges move, so its depth changes by that edge's shift.", "The level (+1/−1) takes more than one electron at once (negative U), and there the charge 0 lies 0.18 eV higher.", "At a charge of −1, it has 3 Rh at 2.20 to 2.32 Å and 1 Sb at 2.37 Å, where As had 3 Rh at 2.46 Å and 1 Sb at 2.67 Å. At a charge of +1, it has 3 Rh at 2.07 Å, where As had 3 Rh at 2.46 Å and 1 Sb at 2.67 Å (of which 1 Sb is now 3.29 Å away), and lies 0.5 Å off the site.", "The remaining notes are on the crystal's structure and ground state.", "In r²SCAN, a gap as narrow as this crystal's is often half the real one, or less."]}, "run_times": {"this_property": ["Our DFT code, r²SCAN single point (12 atoms, 40 k-points): 6 s on 4 vCPUs (AMD EPYC 9R45).", "Our DFT code, HSE06 single point with band energies (12 atoms, 72 k-points, bands at 8 k-points): 3.7 min on 16 vCPUs (AMD EPYC).", "Our DFT code, r²SCAN single point with band energies (12 atoms, 90 k-points, bands at 4 k-points): 15 s on 4 vCPUs (AMD EPYC).", "Our DFT code, r²SCAN DFPT permittivity and Born charges with their ground state (12 atoms, 36 k-points): 2.7 min on 16 vCPUs (AMD EPYC).", "Our DFT code, r²SCAN DFPT Γ-point phonons with their ground state (12 atoms, 36 k-points): 12 min on 16 vCPUs (AMD EPYC).", "pydefect, finite-size charge corrections, 8 runs: 2 s each on 4 vCPUs (AMD EPYC), summing to 16 s.", "Its runs, timed or not, include those on the perfect crystal, and any on an element, but not those behind its hull of competing phases."]}}